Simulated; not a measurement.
{"formula": "LiNi6O6F", "space_group": "I4/mmm", "property": "Bader charges", "method": {"name": "r²SCAN+U (U = 2.4 eV on Ni), with Bader's analysis of the density", "program": "our DFT code", "known_error": "In our tests on over 100 crystals, our DFT code's and VASP's mean charges of an element differed by 0.01 e in the median, and by about 0.3 e at most, in perchlorates, where our DFT code's match a calculation with all the electrons."}, "notes": ["A Bader charge is not an oxidation state: in a salt it's usually smaller, and in an alloy it also counts how the atoms share the space.", "Our own script averages the atoms' charges, and gives any maximum of the density on a bond between two like atoms of a non-metal or metalloid to those atoms.", "The remaining notes are on the crystal's structure and ground state.", "In our tests on oxides of divalent Mn or Ni, the gap in r²SCAN with a U was mostly too narrow, by up to 1.8 eV.", "r²SCAN+U can choose the wrong magnetic order, or give one to a crystal that really has none."], "values": {"mean_charges_e": {"Li": 0.91, "Ni": 1.3, "O": -1.31, "F": -0.86}, "mean_basin_volumes_Å3": {"Li": 2.9, "Ni": 8.3, "O": 10.3, "F": 12.3}}, "structure": {"cell": {"a": 2.944, "c": 29.312}, "sites": [["Li", "2a", 0, 0, 0], ["Ni", "4e", 0, 0, 0.1425], ["Ni", "4e", 0, 0, 0.2857], ["Ni", "4e", 0, 0, 0.4278], ["O", "4e", 0, 0, 0.0709], ["O", "4e", 0, 0, 0.2142], ["O", "4e", 0, 0, 0.3572], ["F", "2b", 0, 0, 0.5]], "relaxed_in": "r²SCAN+U (U = 2.4 eV on Ni)", "starting_structure": "a calculated one from the Materials Project"}, "ground_state": {"method": "r²SCAN+U", "program": "our DFT code", "energy_above_hull_meV_per_atom": 30, "magnetic_order": "antiferromagnetic"}, "run_times": {"this_property": ["Our DFT code, r²SCAN+U single point with Bader charges (28 atoms, 196 k-points, spin-polarised): 2.7 min on 16 vCPUs (Intel Xeon)."]}}